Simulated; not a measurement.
{"title": "PH₃(g) + Cl* → PH₂* + HCl(g), at a surface Ga atom on GaAs(111)A-2×2", "sort": "exchange with a surface group", "process": "epitaxy on GaAs from the vapour, or its doping, pretreatment or contamination", "equation": "PH₃(g) + Cl* → PH₂* + HCl(g)", "surface": "GaAs(111)A-2×2: one Ga vacancy in each 2×2 unit. It is clean but for the reacting site. The site is two bonded surface atoms (Ga and As), of which the first bears Cl and the second H. The step takes place at the first of those two atoms. In the equation, * marks a group on the surface.", "molecules": ["phosphine"], "series": [{"series": "exchange with a surface group, as the reaction changes (crystal: GaAs; face: (111)A-2×2; cover of the other sites: none; other atom's group: H; at a surface Ga atom)", "what_changes": "the reaction", "here": "PH₃(g) + Cl* → PH₂* + HCl(g)"}, {"series": "exchange with a surface group, as the face changes (reaction: PH₃(g) + Cl* → PH₂* + HCl(g); crystal: GaAs; cover of the other sites: none; other atom's group: H; at a surface Ga atom)", "what_changes": "the face", "here": "(111)A-2×2"}, {"series": "exchange with a surface group, as the crystal changes (reaction: PH₃(g) + Cl* → PH₂* + HCl(g); face: (111)A-2×2; cover of the other sites: none; other atom's group: H)", "what_changes": "the crystal", "here": "GaAs, at a surface Ga atom"}], "method": {"slab": "The slab has 8 atomic layers, and was built at the bulk's r²SCAN+rVV10 lattice constants. Its lowest two layers are held, as is the underside's ending of H on three dangling bonds in four. The top's reconstruction and cover were chosen, and weren't tested against others. For this record DFT relaxed all but the 33 held atoms of the slab's 104 (Ga₄₅As₄₈H₁₀Cl), in a periodic cell of 13.83 by 13.83 Å at 60° (1.66 nm²) that is 27.5 Å high.", "dft": "Plane-wave PAW DFT in our DFT code, with a cutoff of 510 eV (around which the plane waves fade out), a 2×2 mesh of k-points shifted from Γ by 0.5 and 0.5 of a step, Gaussian smearing of 0.02 eV and a dipole correction. Each gas is one molecule in a box, at the same cutoff. Structures were converged on r²SCAN+rVV10's own forces, to 0.03 eV/Å unless a doubt says otherwise, by our optimiser, in which a learned potential only chooses the next point. Each energy is then a single point with a search for lower electronic states, magnetic ones included. The values in HSE06-D3(BJ), rev-vdW-DF2, RPBE and ωB97M-V are such single points on r²SCAN+rVV10's structures, and not those methods' own minima or saddles. RPBE has no dispersion term, so can put a state that dispersion binds, as it does a large adsorbed molecule, far too high.", "search": "Paths were searched with the potential PET-MAD (PET-MAD-S 1.6, learned from r²SCAN without spin), with D3(BJ) added. From 3 choices of reacting atoms it relaxed 100 poses with the bonds half made, tried to climb from 8 of them to saddles, and drove the bonds from 10 other starts, and found 13 paths, repeats included. A first search, which drew the gas to the group's own site, gave a higher path. This one drew it to the bare atoms beside that site. 4 of the lowest paths were then tried in DFT. The record gives one that runs downhill from the gas if there is one, and otherwise the lowest, preferring those without side reactions. A lower path, or another reaction altogether, may exist. Any barrier between the gas and the path's start wasn't searched for in DFT.", "zero_point_terms": "They are harmonic, from the vibrations of 13 atoms at and around the reacting bonds, with all the others held. Each is for r²SCAN+rVV10's own states, and needn't suit a method whose value is between others.", "warnings": "The optimiser's points go through the program's interface for dynamics, which can warn of a trajectory's energy whenever the search jumps to an unrelated structure. A real change of electronic state at a given structure shows against its single point, and is then listed as a doubt."}, "known_errors": ["This sort of step hasn't been checked against measurements. Where 17 of our saddles' energies from the gas were set against experiments, mostly for small molecules on silicon and metals, r²SCAN+rVV10 was off by 0.38 eV on average (70% of their mean size), and too low in 16. On the same structures the error was 0.30 eV (55%) in rev-vdW-DF2, 0.28 eV (51%) in RPBE.", "In 94 random steps of this kind, a second search with two to four times the tries found a path more than 0.1 eV lower, or one with no barrier, in 6, where barriers averaged 1.0 eV. Six slower ones hadn't ended, and neither search can find a mechanism that wasn't among its routes.", "On our structures, mostly of non-metals, VASP's single points repeated 133 of r²SCAN+rVV10's barriers to 0.008 eV on average (1% of their mean size), and 159 reaction energies to 0.012 eV (1%). A finer k-mesh moved such values by under 0.01 eV on average (under 1%), and by 0.17 eV at most.", "Energies are electronic ones, extrapolated to no smearing, with no zero-point, thermal or entropy terms and no spin–orbit coupling. They hold for this slab and coverage, and the slab's size wasn't varied for this case."], "reacting_bonds": {"site_and_mechanism": "the molecule's H atom bonds to the surface group's Cl atom, and the rest of the molecule stays on the surface", "bonds_to_form": ["H106–Cl104"], "bonds_to_break": ["P105–H106"], "pairs_that_the_search_drew_together": ["P105–Ga3"], "bonds_free_to_break_or_stay": ["Ga4–Cl104"]}, "outcome": "No saddle was found. The atoms were dragged into the product's bonding, and fell out of it when they were let go. So as far as it was followed, the step needs only the rise to the products apart. The rest of the way to the gas wasn't calculated.", "values": [{"quantity": "rise with no saddle", "definition": "The energy of the products apart less that of the path's start. r²SCAN+rVV10 found no saddle on the way. The other methods didn't test for one.", "eV": {"r²SCAN+rVV10": 1.61, "HSE06-D3(BJ)": 1.63, "rev-vdW-DF2": 1.41, "RPBE": 1.02, "ωB97M-V": 1.59}, "agreement": "The slab's 4 methods with dispersion span 0.22 eV, or 14% of r²SCAN+rVV10's value.", "zero_point_term_to_add_eV": {"r²SCAN+rVV10": -0.11}}, {"quantity": "adsorption energy", "definition": "The energy of the path's start less that of the reactants apart. It's negative where the gas binds, before it reacts. Only places near the reacting sites were searched.", "eV": {"r²SCAN+rVV10": -0.84, "HSE06-D3(BJ)": -0.93, "rev-vdW-DF2": -0.68, "RPBE": -0.26, "ωB97M-V": -0.79}, "agreement": "The slab's 4 methods with dispersion agree on the sign, and span 0.25 eV, or 30% of r²SCAN+rVV10's value. RPBE, without dispersion, has the same sign as r²SCAN+rVV10.", "zero_point_term_to_add_eV": {"r²SCAN+rVV10": 0.08}}, {"quantity": "reaction energy", "definition": "The energy of the products apart less that of the reactants apart. It's negative where the step releases energy. The surface after was relaxed from this path's end, and may not be in its lowest form.", "eV": {"r²SCAN+rVV10": 0.78, "HSE06-D3(BJ)": 0.69, "rev-vdW-DF2": 0.73, "RPBE": 0.76, "ωB97M-V": 0.8}, "agreement": "The slab's 4 methods with dispersion agree on the sign, and span 0.11 eV, or 14% of r²SCAN+rVV10's value. RPBE, without dispersion, has the same sign as r²SCAN+rVV10.", "zero_point_term_to_add_eV": {"r²SCAN+rVV10": -0.03}}], "notes": ["A separate search over sites and conformers found no product of this equation alone that lies more than 0.05 eV below this path's."], "states": {"about": "All of these are r²SCAN+rVV10's, unless a key names another method. An atom's number is its place in the cell, and a bonded neighbour is any atom within about 1.3 times the sum of the covalent radii, which at a saddle can be a mere contact. Energies count from the surface before the step, with any arriving gas far away. Stiff vibrations are the harmonic ones above 1300 cm⁻¹, of the atoms around the reacting bonds alone. A slab's gap and edges are those of the whole thin slab at its k-points, surface states and underside included, so they aren't the material's own. Those points omit Γ, so they can overstate even the slab's gap, and serve only to compare states. Where a molecule has no bound empty level, its LUMO is a state of its box. The dipole is the whole cell's, and is positive where its positive end is on top.", "in_order": [{"state": "the surface before the step", "is": "a minimum", "lengths_Å": {"Ga4–Cl104": 2.19}, "stiff_vibrations_per_cm": [2164], "bonded_neighbours_Å": {"Ga3": "As15 2.38, As13 2.40, As10 2.43", "Ga4": "Cl104 2.19, As17 2.43, As13 2.47, As14 2.49", "Cl104": "Ga4 2.19"}, "bader_charges_e": {"Ga3": 0.68, "Ga4": 0.98, "Cl104": -0.64}, "gap_eV": {"r²SCAN+rVV10": 1.35, "HSE06-D3(BJ)": 1.72}, "band_edges_from_the_vacuum_eV": {"r²SCAN+rVV10": {"highest_filled": -5.03, "lowest_empty": -3.68}, "HSE06-D3(BJ)": {"highest_filled": -5.17, "lowest_empty": -3.45}}, "dipole_e_Å": -0.41}, {"state": "the arriving gas", "is": "a molecule of PH₃", "lengths_Å": {"P105–H106": 1.42}, "stiff_vibrations_per_cm": [2395, 2403, 2405], "bonded_neighbours_Å": {"P105": "H106 1.42, H107 1.42, H108 1.42", "H106": "P105 1.42"}, "bader_charges_e": {"P105": 1.52, "H106": -0.51}, "homo_lumo_gap_eV": {"r²SCAN+rVV10": 6.77, "HSE06-D3(BJ)": 6.92}}, {"state": "the path's start", "is": "a minimum", "energy_eV": -0.84, "lengths_Å": {"H106–Cl104": 3.02, "P105–H106": 1.41, "P105–Ga3": 2.49, "Ga4–Cl104": 2.23}, "stiff_vibrations_per_cm": [2176, 2441, 2461, 2486], "bonded_neighbours_Å": {"Ga3": "As15 2.42, As13 2.42, As10 2.46, P105 2.49", "Ga4": "Cl104 2.23, As17 2.43, As13 2.45, As14 2.49", "Cl104": "Ga4 2.23", "P105": "H106 1.41, H108 1.41, H107 1.41, Ga3 2.49", "H106": "P105 1.41"}, "bader_charges_e": {"Ga3": 0.73, "Ga4": 0.95, "Cl104": -0.67, "P105": 1.63, "H106": -0.48, "sum over the atoms from the gas": 0.16}, "gap_eV": {"r²SCAN+rVV10": 1.35, "HSE06-D3(BJ)": 1.71}, "dipole_e_Å": 0.17}, {"state": "the path's end", "is": "no minimum, but the point to which the atoms were dragged", "energy_eV": 0.63, "lengths_Å": {"H106–Cl104": 1.28, "P105–H106": 3.13, "P105–Ga3": 2.35, "Ga4–Cl104": 5.31}}, {"state": "the surface after the step", "is": "a minimum", "lengths_Å": {"P105–Ga3": 2.34}, "stiff_vibrations_per_cm": [2150, 2366, 2373], "bonded_neighbours_Å": {"Ga3": "P105 2.34, As15 2.44, As13 2.49, As10 2.50", "Ga4": "As17 2.38, As13 2.40, As14 2.43", "P105": "H108 1.42, H107 1.42, Ga3 2.34"}, "bader_charges_e": {"Ga3": 0.77, "Ga4": 0.68, "P105": 0.7}, "gap_eV": {"r²SCAN+rVV10": 1.3, "HSE06-D3(BJ)": 1.67}, "band_edges_from_the_vacuum_eV": {"r²SCAN+rVV10": {"highest_filled": -4.8, "lowest_empty": -3.5}, "HSE06-D3(BJ)": {"highest_filled": -4.95, "lowest_empty": -3.28}}, "dipole_e_Å": -0.19}, {"state": "the leaving gas", "is": "a molecule of HCl", "lengths_Å": {"H106–Cl104": 1.28}, "stiff_vibrations_per_cm": [2972], "bonded_neighbours_Å": {"Cl104": "H106 1.28", "H106": "Cl104 1.28"}, "bader_charges_e": {"Cl104": -0.29, "H106": 0.29}, "homo_lumo_gap_eV": {"r²SCAN+rVV10": 7.77, "HSE06-D3(BJ)": 8.29}}]}, "structures": {"about": "Positions in Å of the reacting groups and the atoms that hold them, with the vacuum along +z. The slab is periodic in its plane, so two bonded atoms may be printed a cell apart. The minima and saddles are r²SCAN+rVV10's.", "the path's start": "Ga3 12.76 2.11 17.75; Ga4 9.27 4.13 18.00; As10 13.86 -0.05 17.30; As13 10.41 2.13 17.17; As14 6.89 4.00 17.31; As15 14.16 4.04 17.41; As17 10.23 6.28 17.43; Cl104 9.37 3.78 20.21; P105 12.59 2.14 20.23; H106 12.30 3.39 20.80; H107 13.81 1.84 20.89; H108 11.71 1.31 20.95", "the surface after the step": "Ga3 12.79 2.09 18.16; Ga4 9.27 4.15 17.48; As10 13.84 -0.01 17.30; As13 10.49 2.10 17.23; As14 6.85 3.99 17.30; As15 14.14 3.99 17.43; As17 10.25 6.32 17.41; P105 12.50 2.03 20.48; H107 13.87 1.75 20.74; H108 12.13 0.66 20.51"}, "run_times": ["relaxations with the learned potential PET-MAD and D3(BJ) (104 atoms): 33 s on 8 vCPUs (AMD EPYC).", "search for the step's paths with the learned potential PET-MAD and D3(BJ), 3 runs (108 atoms): 1,156 to 5,288 s each on 16 vCPUs (AMD EPYC).", "r²SCAN+rVV10 relaxation in our DFT code, with the learned potential PET-MAD choosing the steps, 14 runs (104 to 108 atoms): 105 to 550 s each on 16 vCPUs (AMD EPYC, Intel Xeon).", "r²SCAN+rVV10 single point in our DFT code, with a search for lower electronic states, 22 runs (104 to 108 atoms): 197 to 726 s each on 16 vCPUs (AMD EPYC, Intel Xeon, Intel Xeon 6975P-C).", "r²SCAN+rVV10 relaxation of a molecule in our DFT code, with the learned potential PET-MAD choosing the steps, 5 runs (2 to 4 atoms): 12 to 32 s each on 8 vCPUs (AMD EPYC, Intel Xeon).", "r²SCAN+rVV10 single point of a molecule in our DFT code, with a search for lower electronic states, 4 runs (2 to 4 atoms): 13 to 30 s each on 8 vCPUs (AMD EPYC, Intel Xeon).", "r²SCAN+rVV10 search for saddles and their ends in our DFT code, with the learned potential PET-MAD choosing the steps, 3 runs (108 atoms): 8,234 to 14,448 s each on 16 vCPUs (Intel Xeon).", "rev-vdW-DF2 single point of a molecule in our DFT code, with a search for lower electronic states, 4 runs (2 to 4 atoms): 9 to 19 s each on 8 vCPUs (AMD EPYC, AMD EPYC 9755, Intel Xeon).", "RPBE single point of a molecule in our DFT code, with a search for lower electronic states, 4 runs (2 to 4 atoms): 6 to 12 s each on 8 vCPUs (AMD EPYC, AMD EPYC 9755, Intel Xeon).", "HSE06-D3(BJ) single point of a molecule in our DFT code, with a search for lower electronic states, 4 runs (2 to 4 atoms): 10 to 19 s each on 8 vCPUs (AMD EPYC, AMD EPYC 9755, Intel Xeon).", "ωB97M-V single point of a molecule in our DFT code, with a search for lower electronic states, 4 runs (2 to 4 atoms): 29 to 75 s each on 8 vCPUs (AMD EPYC, Intel Xeon).", "rev-vdW-DF2 single point in our DFT code, with a search for lower electronic states (104 atoms): 163 s on 16 vCPUs (AMD EPYC).", "RPBE single point in our DFT code, with a search for lower electronic states (104 atoms): 257 s on 16 vCPUs (AMD EPYC).", "HSE06-D3(BJ) single point in our DFT code, with a search for lower electronic states (104 atoms): 1,537 s on 32 vCPUs (Intel Xeon).", "ωB97M-V single point in our DFT code, with a search for lower electronic states (104 atoms): 3,596 s on 32 vCPUs (Intel Xeon).", "rev-vdW-DF2 single points on 4 structures in our DFT code, with a search for lower electronic states, 2 runs (108 atoms): 574 to 2,845 s each on 16 vCPUs (AMD EPYC, Intel Xeon).", "RPBE single points on 4 structures in our DFT code, with a search for lower electronic states, 2 runs (108 atoms): 841 to 1,007 s each on 16 vCPUs (AMD EPYC 9755, Intel Xeon).", "HSE06-D3(BJ) single points on 4 structures in our DFT code, with a search for lower electronic states, 2 runs (108 atoms): 137 s each on one H100.", "ωB97M-V single points on 4 structures in our DFT code, with a search for lower electronic states, 2 runs (108 atoms): 410 to 419 s each on one H100.", "r²SCAN+rVV10 force constants by finite differences in our DFT code, 12 runs (104 to 108 atoms): 959 to 6,231 s each on 16 vCPUs (AMD EPYC, Intel Xeon).", "r²SCAN+rVV10 force constants by finite differences in our DFT code, 4 runs (2 to 4 atoms): 22 to 57 s each on 8 vCPUs (AMD EPYC, Intel Xeon).", "rev-vdW-DF2 single points on 2 structures in our DFT code, with a search for lower electronic states (108 atoms): 463 s on 16 vCPUs (Intel Xeon).", "RPBE single points on 2 structures in our DFT code, with a search for lower electronic states (108 atoms): 873 s on 16 vCPUs (Intel Xeon).", "HSE06-D3(BJ) single points on 2 structures in our DFT code, with a search for lower electronic states (108 atoms): 81 s on one H100.", "ωB97M-V single points on 2 structures in our DFT code, with a search for lower electronic states (108 atoms): 218 s on one H100.", "search for the lowest product with the learned potential PET-MAD and D3(BJ) (108 atoms): 141 s on 16 vCPUs (Intel Xeon)."]}